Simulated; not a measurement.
{"formula": "AlRhF6", "space_group": "R-3", "property": "effective masses", "method": {"name": "r²SCAN without spin–orbit coupling or phonons, as the bare bands' conductivity masses, averaged over each edge's carriers at 300 K", "program": "The DFT code and BoltzTraP2 26.3.1"}, "notes": ["A carrier's mass is the harmonic mean over directions.", "The distance to the next band is the least at one k-point, among the states within 0.1 eV of the edge.", "Coordinates of k are in the reciprocal axes of the conventional cell.", "The remaining notes are on the crystal's structure and ground state.", "In our tests on compounds of Rh, Ir, Pd, Pt or Au with oxygen or a halogen, the gap in r²SCAN was typically 30 to 50% narrower than HSE06's, which may itself be too wide."], "caution": "Some of these results are doubtful; see the notes after them.", "structure": {"cell": {"a": 4.847, "c": 13.091}, "sites": [["Al", "3a", 0, 0, 0], ["Rh", "3b", 0, 0, 0.5], ["F", "18f", 0.0182, 0.3725, 0.7459]], "relaxed_in": "r²SCAN", "starting_structure": "a calculated one from the Alexandria database"}, "values": {"electron_mass_mₑ": 6.3, "electron_masses_by_direction_mₑ": {"in the ab plane": 8.8, "along c": 4.0}, "electron_density_of_states_mass_mₑ": 13, "effective_density_of_conduction_states_at_300_K_per_cm3": 1.1e+21, "conduction_bottom_at": "zone-boundary point k = (0, 0.5, 1)", "distance_to_the_next_conduction_band_eV": 0.12, "hole_mass_mₑ": 9.6, "hole_masses_by_direction_mₑ": {"in the ab plane": 12, "along c": 7.0}, "hole_density_of_states_mass_mₑ": 17, "effective_density_of_valence_states_at_300_K_per_cm3": 1.8e+21, "valence_top_at": "zone-boundary point k = (0, 0.5, 1)", "distance_to_the_next_valence_band_eV": 0.01}, "ground_state": {"method": "r²SCAN", "program": "dft", "energy_above_hull_meV_per_atom": 40, "magnetic_order": "none"}, "notes_on_the_results": {"notes": ["The gap of these bands, 2.49 eV, is well under HSE06's with spin–orbit coupling, 4.35, but HSE06 can overstate the gaps of such compounds, so either may be the nearer."], "on_the_method": {"known_error": "We have no test on bands as narrow as its electrons' and holes', whose masses depend strongly on the functional, and whose real carriers often hop as small polarons."}}, "run_times": {"this_property": ["r²SCAN single point with band energies, 4 runs (8 atoms, 100 k-points): from 10 s (bands at 125 k-points) to 17 s (bands at 269 k-points) on 4 vCPUs (AMD EPYC), summing to 53 s.", "BoltzTraP2, band interpolation and Boltzmann transport (8 atoms, 5 bands, 374 irreducible k-points): 8 s on 4 vCPUs (Intel Xeon).", "Together these used 4.1 vCPU-minutes."]}}